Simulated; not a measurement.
{"formula": "Cu2CdSnTe2S2", "space_group": "Fmm2", "property": "point defect", "of": {"defect": "In on Cd's site"}, "method": {"name": "r²SCAN+rVV10 supercell at one k-point, searched from several starting structures in PBEsol, corrected for its size, and set against HSE06's band edges", "program": "VASP 6.6.1, with our DFT code for the band edges and the permittivity, and pydefect 0.10.1 for the correction", "known_error": "Twenty donors' levels were 0.15 eV from measured ones on average, but the seven deeper than 0.1 eV were 0.4 off and the worst 1.4; formation energies were 0.5 eV off for Schottky and Frenkel pairs, nearly all in halides, and a like calculation of neutral oxygen vacancies was 0.8 eV off; those tests had no host whose gap r²SCAN closes."}, "notes": ["Charges from +1 to −1 were calculated, in a supercell of 48 atoms whose images lie 11.0 Å apart. There, at one mean-value k-point, away from Γ, VASP relaxed eleven defect structures with PBEsol, and then, with r²SCAN+rVV10, the best at each charge that the defect held. A relaxation stops, often at its first step in the second functional, once it is predicted to gain under 4 meV more in the first or 8 meV in the second, and that gain is counted. One that runs out of steps may have up to 50 meV left. The size correction (after Kumagai and Oba) uses a static permittivity of 12.0 to 13.9 by axis, from our DFT code's perturbation theory with r²SCAN. That functional gives this crystal a direct gap of only 0.06 eV, so the permittivity is a rough one, from a coarse k-mesh that avoids the points of high symmetry.", "The remaining notes are on the crystal's structure and ground state.", "r²SCAN+rVV10 puts Cu's and Ag's filled d levels too high, so such a compound's gap is typically 0.6 to 1.1 eV too narrow, and can close."], "caution": "Some of these results are doubtful; see the notes after them.", "values": {"host_band_gap_eV": 0.56, "stable_charges": [1, 0], "further_charges_may_be_stable": true, "transition_levels": [{"charges": "+1/0", "above_valence_band_eV": null, "below_conduction_band_eV": null}], "formation_energy_with_fermi_level_at_valence_band_top_eV": {"+1": 0.05, "0": null, "-1": 1.59}, "formation_energy_with_fermi_level_in_mid_gap_eV": 0.33, "growth_for_these_energies": {"favours_the_defect": "most", "chemical_potentials_from_elements_at_0_K_eV": {"In": -1.18, "Cd": -1.03}, "in_equilibrium_with": ["the phases into which the crystal would decompose, in its place", "solid CdTe from the Materials Project", "solid SnTe from the Materials Project", "solid Cu₃SnS₄ from Alexandria", "solid Cu₅Sn₂Te₇ from the Materials Project", "solid CuInS₂ from the Materials Project"]}}, "structure": {"cell": {"a": 8.31, "b": 8.333, "c": 11.581}, "sites": [["Cu", "8b", 0.25, 0.25, 0], ["Cd", "4a", 0, 0, 0.2059], ["Sn", "4a", 0, 0, 0.7189], ["Te", "8c", 0, 0.247, 0.3694], ["S", "8d", 0.2372, 0, 0.5879]], "relaxed_in": "r²SCAN+rVV10", "starting_structure": "a calculated one from the Open Quantum Materials Database"}, "ground_state": {"method": "r²SCAN+rVV10", "program": "our DFT code", "energy_above_hull_meV_per_atom": 58, "magnetic_order": "none"}, "notes_on_the_results": {"notes": ["Aligned by the mean electrostatic potential, HSE06's valence-band top lies 0.43 eV below r²SCAN+rVV10's, and its conduction-band bottom 0.09 eV above r²SCAN+rVV10's, whose gap is 0.04 eV with the supercell's settings. Since its bands meet or nearly do, r²SCAN+rVV10's edges needn't be the same states as HSE06's, so whatever rests on them is rough. Spin–orbit coupling is left out, and may narrow that gap by up to a few tenths of an eV. Unless it is said below, a deep level stays put while those edges move, so its depth changes by that edge's shift.", "The level (+1/0) isn't settled: at a charge of 0, not every starting structure settled in the search for a distortion that traps its electron. It isn't known whether the defect can turn negative.", "At a charge of +1, it has 2 S at 2.54 Å and 2 Te at 2.75 Å, where Cd had 2 S at 2.58 Å and 2 Te at 2.80 Å.", "At a charge of −1 it or the atoms near it can rearrange, but the best such structure that was found misses being stable by 0.43 eV where it comes nearest: it has 2 S at 2.40 to 2.53 Å and 2 Te at 2.80 Å, where Cd had 2 S at 2.58 Å and 2 Te at 2.80 Å, and lies 0.3 Å off the site.", "These energies put the crystal 58 meV per atom above its competing phases of other formulas, so it is taken as level with them, which narrows the chemical potentials' range or fixes them.", "These further numbers aren't settled. With a calculated band mass of 0.11 free-electron masses, a hydrogen-like model would bind the electron at a charge of 0 by under 0.01 eV.", "These numbers aren't settled, and are only for information. With the Fermi level at the valence-band top, the formation energy came out at 0.60 eV or less at a charge of 0. A bound isn't a run's energy, but that of the next charge with a weakly bound carrier added.", "No growth is in equilibrium with so unstable a crystal. Its own atoms' chemical potentials are on average 0.06 eV higher than those that are used, and one element's may be many times that, which would shift the formation energies, but not the levels.", "With so narrow a gap in r²SCAN the bands are far from parabolic, so the band mass is rough, and so is a shallow level's depth. Only the nearest neighbours are listed, so longer bonds may be left out."]}, "run_times": {"this_property": ["Our DFT code, r²SCAN single point, 2 runs (8 atoms): 5 s (4×4×4 k-mesh) and 51 s (432 k-points) on 4 vCPUs.", "Our DFT code, r²SCAN single point with band energies, 4 runs (8 atoms): from 8 s (5×5×5 k-mesh, bands at 4 k-points) to 50 s (245 k-points, bands at 183 k-points) on 4 vCPUs, summing to 96 s.", "Our DFT code, HSE06 single point with band energies, 2 runs (8 atoms, 75 k-points): 56 s (bands at 4 k-points) and 86 s (bands at 2 k-points) on 16 vCPUs.", "Our DFT code, HSE06 single point (8 atoms, 75 k-points): 65 s on 16 vCPUs (Intel Xeon).", "Our DFT code, r²SCAN DFPT permittivity and Born charges with their ground state (8 atoms, 45 k-points): 9.7 min on 4 vCPUs (Intel Xeon Platinum 8488C).", "Our DFT code, r²SCAN DFPT Γ-point phonons with their ground state (8 atoms, 45 k-points): 7.8 min on 16 vCPUs (AMD EPYC).", "pydefect, finite-size charge corrections, 10 runs: 2 to 3 s each on 4 vCPUs (Intel Xeon), summing to 22 s.", "Its runs, timed or not, include those on the perfect crystal, and any on an element, but not those behind its hull of competing phases."]}}